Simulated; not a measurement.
{"fragment": "CH2CCCCH", "formula": "C5H3", "face": "Mo(110)", "about": "Part of a network of reactions for the thermal atomic layer deposition of Mo on itself. The slab was cut from the crystal at rev-vdW-DF2's lattice (a = 3.149 Å), and is 6.7 Å thick, with its lowest 50% of atoms held. In rev-vdW-DF2's tests of this slab with Cl, CO and an adatom, a finer k-mesh than the energies' moved an energy of adsorption by up to 0.03 eV (1.5%), a wider cell (where the site was the same) by 0.02 eV (0.8%), and more held layers by 0.02 eV (0.9%), where the percentages are of those energies' mean size. ", "method": "Plane-wave PAW DFT. rev-vdW-DF2 made the structures and vibrations, from starts that learned potentials proposed, and r²SCAN+rVV10, optB88-vdW and RPBE are single points on those structures. optB88-vdW is close kin to rev-vdW-DF2, so their agreement shows little, and RPBE has no dispersion, so it binds large fragments too weakly. A star marks what is adsorbed. Each fragment is alone in its cell on a clean face, where a film that grows is crowded and rough. Energies are electronic, with no zero-point energy unless they say so. The slab is Mo64, with its lowest 32 atoms held, in a cell of 1.12 nm² by 22.5 Å, with a dipole correction. Its k-mesh is 2×2 shifted for structures and 3×3 for energies, which are extrapolated from a Gaussian smearing of 0.2 eV. Each energy had a search for lower electronic states. rev-vdW-DF2's also tested for a magnet, and the other methods have spin only where it found one. Free molecules and solids were relaxed in rev-vdW-DF2 too, in cells and meshes of their own, and each method has one cutoff for them and the slab. Atoms count as bonded within 1.22 times the sum of their covalent radii plus 0.1 Å, and hollows of different stacking aren't told apart. Wavenumbers are with the slab held still, so by the reduced mass the stretch of a bond to one of its atoms is too low, by up to about half where that atom is much the lighter.", "search": "The learned potential PET-MAD relaxed 112 starts, which were made by docking it at random sites. It then tried 96 changes to the lowest. Another learned potential relaxed 144 more starts. DFT relaxed 5 of the proposed structures.", "known_errors": ["Against 9 binding energies of H, O and small molecules on Ru, Rh and Ir, derived from measurements, the mean absolute error was 0.33 eV (29% of the mean size) in rev-vdW-DF2, 0.49 (43%) in r²SCAN+rVV10, 0.33 (29%) in optB88-vdW and 0.29 (25%) in RPBE. In rev-vdW-DF2, all of them were too strong. RPBE's error is mostly that of NH₃ and two alkanes, which it binds too weakly or not at all. In rev-vdW-DF2, 7 differences between them of over 0.2 eV (0.61 on average) were 25% off, and 100% had the right sign. So rev-vdW-DF2 missed our pass mark (0.2 eV and 25%, with differences under 50% off and 85% right in sign). Trends between faces are barely tested. No measured case had a halogen, a precursor or a large ligand, or was on Mo or a compound.", "A random 75 early fragments were searched again, about three times as hard and from another seed. In rev-vdW-DF2 that found a state over 0.1 eV lower (3% of a mean formation energy) in 6 of them, by at most 0.8 eV. The larger ones among them had had about 50 to 65 starts on PET-MAD, where later ones have 112."], "formation_energy_eV": {"reaction": "5 CH4(g) → CH2CCCCH* + 8.5 H2(g)", "rev-vdW-DF2": 4.26, "r²SCAN+rVV10": 4.77, "optB88-vdW": 4.42, "RPBE": 5.94, "range": "1.68 eV, 35% of their mean size (0.51 eV without RPBE)", "signs": "agree"}, "in_rev-vdW-DF2": {"bonded": "C to 3 Mo (×4); C to 1 Mo", "bonds_to_the_slab_Å": {"C1–Mo(s)": [2.19, 2.27, 2.29], "C3–Mo(s)": [2.21, 2.21, 2.38], "C4–Mo(s)": [2.23, 2.27, 2.48], "C5–Mo(s)": [2.16, 2.3, 2.56], "C6–Mo(s)": [2.29]}, "own_bonds_Å": {"C1–H2": 1.1, "C1–C3": 1.43, "C3–C4": 1.41, "C4–C5": 1.4, "C5–C6": 1.43, "C6–H7": 1.09, "C6–H8": 1.1}, "bader_charge_e": -2.0, "bader_charges_e": {"C1": -0.59, "H2": 0.07, "C3": -0.46, "C4": -0.46, "C5": -0.42, "C6": -0.2, "H7": 0.04, "H8": 0.03}, "work_function_eV": {"clean": 4.84, "with_it": 4.58}, "d_band_centre_of_the_bonded_atoms_when_clean_eV": -0.21, "largest_move_of_a_slab_atom_Å": 0.16, "wavenumbers_cm-1": "131 222 247 291 304 355 366 422 451 492 534 560 696 715 815 968 1003 1043 1244 1389 1465 2950 2988 3067", "poses_and_their_eV_above_it_on_the_structures_mesh": [["C to 3 Mo (×4); C to 1 Mo", 0.0], ["C to 3 Mo (×4); C to 1 Mo", 0.03], ["C to 3 Mo (×4); C to 2 Mo", 0.29], ["C to 3 Mo (×3); C to 2 Mo (×2)", 0.32]], "structure_Å": "C1 0.00 0.00 1.57; H2 -0.51 0.17 2.54; C3 1.07 -0.95 1.54; C4 1.12 -2.36 1.62; C5 1.90 -3.52 1.67; C6 3.06 -3.99 2.36; H7 3.02 -5.01 2.74; H8 3.64 -3.29 2.97; Mo(s) 1.49 0.88 0.10; Mo(s) -0.41 -1.69 0.08; Mo(s) -1.25 0.95 0.05; Mo(s) 2.53 -1.65 0.04; Mo(s) 0.62 -4.25 0.09; Mo(s) 3.43 -4.27 0.12"}, "run_times": ["a search for a fragment's poses with the learned potential PET-MAD (72 atoms): 390 s on 16 vCPUs (AMD EPYC).", "relaxations with a learned potential, and not DFT (72 atoms): 14 s on one shared H100.", "rev-vdW-DF2 relaxation of a slab, 6 runs (64 to 72 atoms): 29 to 253 s each on 16 vCPUs (AMD EPYC, Intel Xeon).", "rev-vdW-DF2 single point on a slab, with a search for lower electronic states, 3 runs (64 to 72 atoms): 19 to 243 s each on 16 vCPUs (AMD EPYC).", "r²SCAN+rVV10 single point on a slab, with a search for lower electronic states, 2 runs (64 to 72 atoms): 123 to 156 s each on 16 vCPUs (AMD EPYC).", "optB88-vdW single point on a slab, with a search for lower electronic states, 2 runs (64 to 72 atoms): 37 to 134 s each on 16 vCPUs (AMD EPYC).", "RPBE single point on a slab, with a search for lower electronic states, 2 runs (64 to 72 atoms): 32 to 57 s each on 16 vCPUs (AMD EPYC, Intel Xeon).", "rev-vdW-DF2 force constants of an adsorbate by finite differences in the DFT code, 2 runs (72 atoms): 551 to 808 s each on 16 vCPUs (AMD EPYC)."]}